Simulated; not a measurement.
{"formula": "Ta4W3Cr", "space_group": "P4/mmm", "property": "relaxed structure and formation energy", "method": {"name": "r²SCAN", "program": "dft", "known_error": "On magnetic metals in our tests, it missed measured formation enthalpies by 0.08 eV per atom and volumes by 2% on average. Its competing phases and elements may have used any of our builds. Put on one zero, their energies agreed within 0.13 meV per atom in nine of ten, but about one magnetic run in fifty ended in another state."}, "notes": ["A learned potential took the relaxation's first steps, and DFT finished it. No distortion of lower symmetry was looked for, except any that an order of spins or orbitals brings, so the crystal may be unstable against one.", "The values with spin–orbit coupling rest on a further run, with no atom moved and the spins started along c. All the others leave it out.", "The hull is built from a list of measured and predicted phases of these elements, in the same method. Most of those were relaxed by a learned potential and then loosely by DFT, which in a few left the potential's cell as it was.", "In our tests the cohesive energies of 22 transition metals missed by 0.4 eV per atom on average, and a compound carries its elements' errors in proportion.", "The states at the Fermi level are averaged over about 0.1 eV.", "A label such as Ta1 counts that element's sites, in the structure's order.", "The formation energy is relative to bcc Ta, bcc W and antiferromagnetic bcc Cr.", "Our list of phases has no other structure of this formula, so none was compared.", "r²SCAN puts the magnetic metals Cr, Fe and Co too low in energy beside many of their compounds, so one that has been made can seem unstable, most of all where that element is among its competing phases. In our tests, the formation energies of CoSb, Co₂P, Zr₂Co, HfCo₂, FeGe, FeSi and Cr₃Si lay about 0.1 to 0.2 eV per atom above measured ones, but those of Pt's alloys with Cr or Fe (CrPt₃, FePt, FePt₃ and Fe₃Pt) lay about as far below.", "r²SCAN can give a metal moments that are too large, or that the real one lacks, and can choose the wrong order."], "structure": {"cell": {"a": 3.199, "c": 12.789}, "sites": [["Ta", "2g", 0, 0, 0.1273], ["Ta", "2g", 0, 0, 0.381], ["W", "1c", 0.5, 0.5, 0], ["W", "2h", 0.5, 0.5, 0.2544], ["Cr", "1d", 0.5, 0.5, 0.5]], "relaxed_in": "r²SCAN", "before_relaxation": {"source": "a calculated one from the Alexandria database", "space_group": "P4/mmm", "cell": {"a": 3.213, "c": 12.828}, "sites": [["Ta", "2g", 0, 0, 0.1274], ["Ta", "2g", 0, 0, 0.3817], ["W", "1c", 0.5, 0.5, 0], ["W", "2h", 0.5, 0.5, 0.2546], ["Cr", "1d", 0.5, 0.5, 0.5]]}}, "values": {"formation_energy_eV_per_atom": -0.037, "energy_above_hull_meV_per_atom": 46, "cohesive_energy_eV_per_atom": 7.44, "band_gap_eV": 0.0, "states_at_fermi_level_per_eV_per_atom": 0.73, "unenhanced_sommerfeld_coefficient_mJ_per_K2_per_mol_of_atoms": 1.72, "density_g_per_cm3": 16.84, "volume_Å3_per_atom": 16.36, "magnetic_order": "ferromagnetic", "kind_of_order_is_decided_in_this_method": true, "net_moment_μB_per_formula_unit": 0.71, "formation_energy_with_spin_orbit_eV_per_atom": -0.037, "band_gap_with_spin_orbit_eV": 0.0, "states_at_fermi_level_with_spin_orbit_per_eV_per_atom": 0.75, "dimensions_of_bonding": 3, "is_polar": false, "nearest_neighbours_Å": {"Ta–Cr": 2.73, "Ta–W": 2.78}, "neighbours": {"Ta1": "8 W at 2.79 Å and 6 Ta (4 at 3.20, 1 at 3.24 and 1 at 3.26 Å)", "Ta2": "4 Cr at 2.73 Å, 4 W at 2.78 Å and 6 Ta (1 at 3.04, 4 at 3.20 and 1 at 3.24 Å)", "W1": "8 Ta at 2.79 Å and 6 W (4 at 3.20 and 2 at 3.25 Å)", "W2": "8 Ta (4 at 2.78 and 4 at 2.79 Å), 1 Cr at 3.14 Å and 5 W (4 at 3.20 and 1 at 3.25 Å)", "Cr": "8 Ta at 2.73 Å, 2 W at 3.14 Å and 4 Cr at 3.20 Å"}, "lowest_mixture_of_other_formulas": [{"formula": "TaW", "space_group": "Imma", "share_of_atoms": 0.5, "formation_energy_eV_per_atom": -0.107, "structure_is_from": "OQMD"}, {"formula": "Ta2W", "space_group": "I4/mmm", "share_of_atoms": 0.375, "formation_energy_eV_per_atom": -0.079, "structure_is_from": "Alexandria"}, {"formula": "Cr", "share_of_atoms": 0.125}], "energy_above_that_mixture_meV_per_atom": 46}, "run_times": {"relaxation_and_ground_state": ["The learned potential PET-OMat, first guess at the structure, which DFT may not use (8 atoms): 12 s on 4 vCPUs (AMD EPYC).", "r²SCAN single point, 9 runs: from 7 s (8 atoms, 256 k-points, light settings) to 37 s (16 atoms, 128 k-points, spin-polarised, light settings) on 4 vCPUs (AMD EPYC), summing to 3.1 min.", "r²SCAN single point, 9 runs (spin-polarised): from 10 s (16 atoms, 128 k-points, light settings) to 96 s (32 atoms, 256 k-points) on 16 vCPUs (AMD EPYC), summing to 5.3 min.", "r²SCAN relaxation, 6 runs (spin-polarised): from 14 s (8 atoms, 256 k-points, 5 steps) to 73 s (32 atoms, 64 k-points, 5 steps) on 16 vCPUs (AMD EPYC), summing to 3.7 min.", "r²SCAN relaxation (8 atoms, 256 k-points, 5 steps): 15 s on 4 vCPUs (AMD EPYC).", "r²SCAN single point, 2 runs (16 atoms, 128 k-points, spin-polarised, light settings): 42 to 50 s each on 4 vCPUs (AMD EPYC).", "r²SCAN relaxation (16 atoms, 128 k-points, spin-polarised, 6 steps): 65 s on 16 vCPUs (AMD EPYC).", "r²SCAN single point with band energies (8 atoms, 1,024 k-points, bands at 198 k-points, spin-polarised): 20 s on 16 vCPUs (AMD EPYC).", "r²SCAN single point with density of states (8 atoms, 243 k-points, 1,944-point k-mesh for the density of states, spin-polarised): 14 s on 16 vCPUs (AMD EPYC).", "r²SCAN+SOC single point with density of states (8 atoms, 243 k-points, 1,944-point k-mesh for the density of states): 23 s on 16 vCPUs (AMD EPYC).", "Together these used 3.3 vCPU-hours."]}}